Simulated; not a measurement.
{"formula": "C15H12FN3O", "space_group": "P2_1", "property": "orbital make-up of the electronic states", "method": {"name": "r²SCAN+rVV10, with Löwdin's projections of the states", "program": "our DFT code", "known_error": "In our tests on 61 crystals, our DFT code and VASP agreed within 0.05 eV on a centre and 1 point on a share nine times in ten, but another choice of orbitals often changes a share by 10 to 60% of itself, and typically moves a centre by 0.1 eV, or by 0.3 for an early metal's d and 0.7 for a metal's p."}, "notes": ["Our DFT code projects the states on free atoms' orbitals, made orthogonal by Löwdin's method, and our own script averages over energy, so counts and shares are approximate.", "A shell's centre is the mean energy of the middle 80% of its filled states, over all its element's atoms, and its marks are the means around their 10% and 90% points. Its count includes its share of the bonds, so a formally empty shell has one too.", "What a shell has below the lowest energy that is counted, as in the 2s bands of N, O and F, is left out, so its count can be short.", "Energies are from the valence-band top, and states are counted down to −12 eV. A shell may have gaps between its marks, so its centre is a mean and needn't be a level. Weight in a distant band can pull a mark far out, and the centre too.", "The shares of the highest filled and the lowest empty state are means over any states that are degenerate with them. Those within 0.3 eV can differ, since a flatter band nearby can outweigh that state.", "The rest of the states lies in shells that aren't named, such as most elements' outer s, or in no orbital, as between the atoms.", "The remaining notes are on the crystal's structure and ground state.", "In a crystal of molecules, the gap in r²SCAN+rVV10 was typically 35 to 45% narrower than by G₀W₀ in our tests."], "values": {"filled_shells": {"C 2p": {"electrons_per_atom": 2.8, "centre_eV": -4.91, "lower_mark_eV": -9.4, "upper_mark_eV": -1.1}, "H 1s": {"electrons_per_atom": 0.7, "centre_eV": -5.62, "lower_mark_eV": -9.7, "upper_mark_eV": -3.0}, "O 2p": {"electrons_per_atom": 4.6, "centre_eV": -3.38, "lower_mark_eV": -6.8, "upper_mark_eV": -0.6}, "N 2p": {"electrons_per_atom": 3.1, "centre_eV": -4.35, "lower_mark_eV": -9.5, "upper_mark_eV": -1.0}, "F 2p": {"electrons_per_atom": 5.2, "centre_eV": -6.17, "lower_mark_eV": -9.4, "upper_mark_eV": -3.4}}, "shares_within_0.3_eV_of_the_valence_band_top_percent": {"C 2p": 66, "N 2p": 32, "the rest": 1}, "shares_within_0.3_eV_of_the_conduction_band_bottom_percent": {"C 2p": 72, "O 2p": 18, "H 1s": 3, "F 2p": 2, "N 2p": 1, "the rest": 3}, "shares_of_the_highest_filled_state_percent": {"C 2p": 66, "N 2p": 33, "the rest": 1}, "shares_of_the_lowest_empty_state_percent": {"C 2p": 71, "O 2p": 19, "H 1s": 3, "F 2p": 2, "N 2p": 1, "the rest": 3}}, "structure": {"cell": {"a": 5.665, "b": 5.582, "c": 18.936, "beta": 90.02}, "sites": [["C", "2a", 0.0228, 0.0186, 0.3538], ["C", "2a", 0.0485, 0.7769, 0.9112], ["C", "2a", 0.0695, 0.9065, 0.5967], ["C", "2a", 0.0759, 0.9461, 0.8589], ["C", "2a", 0.0997, 0.6219, 0.1464], ["C", "2a", 0.1205, 0.7229, 0.6447], ["C", "2a", 0.1224, 0.3901, 0.4482], ["C", "2a", 0.1466, 0.283, 0.0418], ["C", "2a", 0.2174, 1, 0.3981], ["C", "2a", 0.2633, 0.1876, 0.4439], ["C", "2a", 0.2959, 0.6275, 0.0998], ["C", "2a", 0.322, 0.7557, 0.6939], ["C", "2a", 0.3203, 0.4555, 0.0461], ["C", "2a", 0.3855, 0.5507, 0.7423], ["C", "2a", 0.4088, 0.1166, 0.2101], ["H", "2a", 0.0119, 0.3754, 0.6834], ["H", "2a", 0.1783, 0.6354, 0.9172], ["H", "2a", 0.1836, 0.0622, 0.5955], ["H", "2a", 0.1569, 0.1478, 0.0008], ["H", "2a", 0.1647, 0.5294, 0.4859], ["H", "2a", 0.2255, 0.9486, 0.8234], ["H", "2a", 0.2304, 0.4994, 0.7734], ["H", "2a", 0.2619, 0.188, 0.2404], ["H", "2a", 0.3312, 0.844, 0.3974], ["H", "2a", 0.4284, 0.3921, 0.7106], ["H", "2a", 0.4666, 0.4585, 0.0093], ["H", "2a", 0.459, 0.2487, 0.1706], ["O", "2a", 0.4313, 0.9448, 0.696], ["N", "2a", 0.1216, 0.8048, 0.1925], ["N", "2a", 0.3203, 0.9086, 0.1726], ["N", "2a", 0.4347, 0.8151, 0.1184], ["F", "2a", 0.4517, 0.1723, 0.4869]], "relaxed_in": "r²SCAN+rVV10", "starting_structure": "a measured one from the Crystallography Open Database"}, "ground_state": {"method": "r²SCAN+rVV10", "program": "our DFT code", "energy_above_hull_meV_per_atom": 280, "magnetic_order": "none"}, "notes_on_the_results": {"notes": ["The remaining notes are on the crystal's structure and ground state.", "Its volume ends 6% smaller than in the measured structure from which it began. The calculation leaves out thermal and zero-point expansion."]}, "run_times": {"this_property": ["Our DFT code, r²SCAN+rVV10 single point with density of states (64 atoms, 75 k-points, 300-point k-mesh for the density of states): 4.1 min on 16 vCPUs (Intel Xeon)."]}}